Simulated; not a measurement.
{"formula": "CaAlSiN3", "space_group": "Cc", "property": "relaxed structure and ground state", "method": {"name": "PBEsol", "program": "VASP 6.6.1", "in_general": "The crystal is relaxed with density functional theory in VASP, a plane-wave PAW code, using PBEsol, a GGA functional, with spin. DFT starts from a learned potential's guess (PET-MAD or PET-OMat) where that lies near the starting structure, and from the starting structure too where the guess goes far. A few collinear magnetic orders are tried wherever a moment survives, and the relaxation keeps the starting symmetry unless such an order lowers it. All this is at 0 K, for perfectly ordered crystals, without zero-point energy, spin–orbit coupling, a Hubbard U or long-range dispersion forces. VASP gives the energies, forces and stresses, and our own optimiser moves the atoms and the cell, with the stress corrected for the finite cutoff.", "caveats": ["Al and Si are usually mixed on one site. Here they are ordered, in Cc."]}, "values": {"volume_Å3_per_atom": 11.69, "density_g_per_cm3": 3.25, "formation_energy_eV_per_atom": -1.429, "band_gap_eV": 3.31, "least_direct_gap_eV": 3.34, "magnetic_order": "none"}, "structure": {"cell": {"a": 9.861, "b": 5.652, "c": 5.033, "beta": 90.14}, "sites": [["Ca", "4a", 0, 0.1869, 0], ["Al", "4a", 0.176, 0.3398, 0.467], ["Si", "4a", 0.3283, 0.1577, 0.9715], ["N", "4a", -0.005, 0.2485, 0.5087], ["N", "4a", 0.2144, 0.3592, 0.1019], ["N", "4a", 0.2939, 0.1166, 0.628]], "relaxed_in": "PBEsol", "starting_structure": "a guess, made by putting its elements into the structure of NaSi2N3 from the Materials Project", "before_relaxation": {"space_group": "Cc", "cell": {"a": 9.791, "b": 5.683, "c": 5.047, "beta": 90}, "sites": [["Ca", "4a", 0, 0.1641, 0], ["Al", "4a", 0.1707, 0.3461, 0.4715], ["Si", "4a", 0.3293, 0.1539, 0.9715], ["N", "4a", 0, 0.2733, 0.5141], ["N", "4a", 0.2191, 0.3747, 0.124], ["N", "4a", 0.2809, 0.1253, 0.624]]}}, "notes_on_the_results": {"notes": ["Relaxed CaAlSiN₃: space group Cc, 12 atoms in the primitive cell, 11.69 Å³ per atom, 3.25 g/cm³", "Neighbours: Ca has 5 N at 2.38 to 2.58 Å [1 more N at 3.19 Å]. Al has 4 N (2 at 1.87, 1 at 1.88 and 1 at 1.90 Å) [AlN₄ tetrahedron, angles 105 to 114°]. Si has 4 N at 1.73 to 1.78 Å [SiN₄ tetrahedron, angles 106 to 114°]. N1 has 1 Si at 1.74 Å, 1 Al at 1.87 Å (Si–N–Al 144°) and 3 Ca (1 at 2.46, 1 at 2.50 and 1 at 2.58 Å). N2 has 1 Si at 1.73 Å, 2 Al at 1.87 and 1.88 Å and 1 Ca at 2.38 Å. N3 has 2 Si at 1.77 and 1.78 Å, 1 Al at 1.90 Å and 1 Ca at 2.41 Å. The shortest Ca–Al distance is 3.04 Å, Ca–Si 3.05 Å, Si–Si 3.08 Å, Al–Si 3.09 Å, Al–Al 3.10 Å and Ca–Ca 3.29 Å.", "Formation energy: −1.429 eV per atom, from fcc Ca (space group Fm-3m), fcc Al (space group Fm-3m), Si (space group Fd-3m) and N₂ molecules.", "Magnetism: no moments survive from a start with parallel spins.", "Band gap (PBEsol): 3.31 eV, indirect, from a point near k = (0, 0, 0.17) to Γ. At their nearest, the two edges' k-points lie 0.21 Å⁻¹ apart. The least direct gap is 3.34 eV, at Γ. Here k is in the reciprocal axes of the conventional cell."]}, "run_times": {"this_calculation": ["The learned potential PET-MAD, first guess at the structure, which DFT may not use (12 atoms): 11 s on 4 vCPUs (AMD EPYC).", "VASP, PBEsol single point, 2 runs (12 atoms): 25 s (36 k-points, spin-polarised, light settings) and 39 s (144 k-points) on 16 vCPUs (AMD EPYC).", "The learned potential PET-OMat, finite-difference Hessian to precondition DFT's relaxation (12 atoms): 15 s on 4 vCPUs (AMD EPYC).", "VASP, PBEsol relaxation (12 atoms, 36 k-points, 3 steps): 46 s on 16 vCPUs (AMD EPYC).", "VASP, PBEsol single point with band energies (12 atoms, 72 k-points, bands at 137 k-points): 65 s on 16 vCPUs (AMD EPYC).", "Together these used 48 vCPU-minutes."]}}